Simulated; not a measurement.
{"formula": "YBr2Cl", "space_group": "C2/m", "property": "spin–orbit splittings at the band edges", "method": {"name": "r²SCAN with spin–orbit coupling", "program": "dft", "known_error": "In our tests on 11 semiconductors with no atom heavier than tellurium, r²SCAN's split-off energies were typically 5% under the measured ones (in Carrier and Wei, arXiv:cond-mat/0403409), while its gaps are usually too narrow, and its spin splittings have had only one test against measurement (Sakano et al., arXiv:1205.3005)."}, "notes": ["The bands, and so the gap, were made self-consistent with spin–orbit coupling, with no atom moved.", "The crystal has an inversion, which with time reversal keeps every level twofold, so no band's spins are split.", "Coordinates of k are in the reciprocal axes of the conventional cell.", "The remaining notes are on the crystal's structure and ground state.", "The gap of a halide in r²SCAN+rVV10 is typically 25 to 35% too narrow, by our tests."], "structure": {"cell": {"a": 7.109, "b": 11.927, "c": 6.703, "beta": 110.08}, "sites": [["Y", "4g", 0, 0.165, 0], ["Br", "8j", 0.2443, 0.1717, 0.7505], ["Cl", "4i", 0.209, 0, 0.237]], "relaxed_in": "r²SCAN+rVV10", "starting_structure": "a calculated one from the Open Quantum Materials Database"}, "values": {"r²SCAN_gap_without_the_coupling_eV": 4.26, "r²SCAN_gap_with_the_coupling_eV": 4.21, "valence_top_at": "zone-boundary point k = (0, 1, 0)", "conduction_bottom_at": "zone-boundary point k = (0.5, 0.5, −0.5)", "valence_spin_splitting_meV": 0, "valence_spin_splitting_coefficient_α_eV_Å": 0, "conduction_spin_splitting_meV": 0, "conduction_spin_splitting_coefficient_α_eV_Å": 0}, "ground_state": {"method": "r²SCAN+rVV10", "program": "dft", "energy_above_hull_meV_per_atom": 13, "magnetic_order": "none"}, "notes_on_the_results": {"notes": ["Without the coupling, neither edge is a threefold level that lies clear of the other bands, so no split-off energy is given."]}, "run_times": {"this_property": ["r²SCAN single point, 2 runs (8 atoms): 8 s (36 k-points) and 11 s (180 k-points) on 4 vCPUs (AMD EPYC).", "r²SCAN single point with band energies, 3 runs (8 atoms, 36 k-points): from 8 s (bands at 30 k-points) to 14 s (bands at 95 k-points) on 4 vCPUs, summing to 31 s.", "r²SCAN+SOC single point with band energies (8 atoms, 36 k-points, with a search for the band edges over many further k-points): 8 s on 16 vCPUs (AMD EPYC).", "Together these used 5.5 vCPU-minutes."]}}